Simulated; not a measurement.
{"property": "hyperfine couplings of a paramagnetic defect, as ESR and ENDOR would see them", "host": "bixbyite Y₂O₃", "formula": "Y2O3", "defect": "Al on a site of Y next to Zr on a site of Y", "symbol": "Al_Y–Zr_Y", "charge": 2, "spin_S": "1/2", "lies_on": "site 2 of Y's 2 kinds (6 O at a mean 2.28 Å in the crystal) and site 2 of Y's 2 kinds (6 O at a mean 2.28 Å in the crystal)", "method": "Every coupling is calculated by DFT, and not measured, in the plane-wave PAW program VASP 6.6.1 (a patched build), with the tensors as in Szász, Hornos, Marsman and Gali (Phys. Rev. B 88, 075202). Each is under its method's name: the screened hybrid HSE06; DD-PBE0, an unscreened hybrid with a share of 1/ε∞ = 0.267 of exact exchange (with ε∞ from r²SCAN in our DFT code); the meta-GGA r²SCAN; or the GGA PBEsol. With less exact exchange a trapped carrier tends to spread further. The cell has 160 sites, on r²SCAN's lattice from our DFT code, with the Γ point alone, a cutoff of 400 eV and the PAW files Al_GW, O, Y_sv and Zr_sv_GW. The starting structure and the spin came from an earlier search over sites, shapes and spins, in r²SCAN and HSE06 in our DFT code. HSE06 relaxed it at that spin, aiming at forces under 0.05 eV/Å. Each method was then made self-consistent at that one structure and spin, from HSE06's orbitals. The contact term includes VASP's perturbative term for the core's polarisation at O, which VASP finds with a GGA's potential in every method. It leaves out the frozen core's polarisation at Al, Y and Zr. The calculation is scalar-relativistic, with no spin–orbit coupling, and so has no g shift and no orbital term. It has no vibrations either. Nuclear spins, moments and abundances are from EasySpin's table, after Stone (IAEA INDC(NDS)-0658 and 0650).", "lab_check": "For nuclei other than transition-metal guests' own, the method passed its check against 73 measured couplings of 45 centres: HSE06's median error in a coupling's size was 7%, with 65 within 30%. DD-PBE0's was 7%, r²SCAN's 10% and PBEsol's 19%. HSE06's median error in 16 measured quadrupole couplings' sizes was 8%, and 58 of 71 centres had the point group of their source's model. Signs weren't checked, and many of the measured values were read from abstracts or from others' tables. Another 8 measured centres have no finished calculation.", "known_error": "In tests in HSE06 on a few centres, the largest coupling of the atom with the most spin changed by up to 7% in a cell twice as large (5 centres, in SiC, AlN, Si₃N₄ and HfO₂), by up to 3% with a higher cutoff and finer grids (9 centres), and by under 1% when relaxed further (10). In the first two of those tests, weaker couplings changed by up to 11% and 6%. All of those were at the Γ point. For five more centres in smaller cells of InGaZnO₄, In₂O₃ and ZnO, three of them at a mean-value point, the higher cutoff and finer grids changed none by over 4%. In narrower gaps the spin reaches further, and the errors are larger: for Se⁺ in Si, in PBEsol, 512 sites on a mesh changed the nearest Si's coupling by about 20%, and a weaker one by over a factor of two. Each PAW file was tested on a few small radicals or free ions, against all-electron X2C in PySCF in the same functional, with the coupling's operator by our own code. Each isotope below has VASP's error in a for the worst test with s-like spin, and for the worst with pure p or d spin, whose a comes from polarisation alone, where there was such a test. Those errors are percentages of the all-electron HSE06 value, and a positive one lies on the side away from zero. With p or d spin, much of r²SCAN's and PBEsol's difference from HSE06 in a is this error in the core's treatment, so b and the atoms' spins compare the functionals more fairly. The field gradients weren't tested in that way. Quadrupole couplings of B, Zn, Ga, Ge and In may be somewhat off. Searching 61 defects again, with three times the random moves, found a lower state at 7 of their 183 stable charges (4%).", "definitions": "Couplings are for H = S·A·I, with the state's whole spin S, and include the sign of the isotope's magnetic moment. The isotropic part a is the contact term. The axial part b is half of the dipolar principal value of largest size, so an axial tensor has a + 2b along its axis and a − b across it. At g = 2, 28.0 MHz splits a line by 1 mT. Vzz is the electric field gradient's principal value of largest size, and η is |Vxx − Vyy|/|Vzz|. In the methods other than HSE06, b and Vzz are from the principal values whose axes lie nearest to HSE06's. An atom's spin is the net spin, in electrons, of all the space that is nearer to it than to any other atom, so a vacancy's is shared among its neighbours. The parts by angular momentum are those within its PAW sphere, which misses much of a diffuse orbital and can take in some of a neighbour's. Places are in Å from the defect's middle. They and the axes are in the Cartesian frame of the primitive cell below. A small v is a vacancy.", "notes": ["The quadrupole coupling of Al may be somewhat too small, through its PAW file.", "A small a of Zr is rough, and wasn't used in finding the point group. The couplings were calculated with VASP's fine grid doubled. "], "structure_in_HSE06": {"in_words": "One Al lies on a 6-fold site of Y, with 4 O at 1.84 to 1.87 Å. One Zr lies on a 6-fold site of Y, with 6 O at 2.01 to 2.32 Å. Those two atoms are 3.49 Å apart.", "atoms_as_element_x_y_z_spin": ["Al -0.01 -1.14 1.33 -0.01", "Zr 0.01 1.14 -1.33 0.00", "O 1.12 -0.18 0.23 0.00", "O 1.13 -2.13 2.38 0.02", "O -0.94 -2.30 0.21 0.08", "O -0.92 -0.10 2.58 0.03", "O -1.54 0.59 -0.17 0.00", "O -1.00 2.67 -2.31 0.00", "O 1.14 2.63 -0.35 0.00", "O 1.56 0.39 -2.57 0.00", "O -1.15 -0.10 -2.74 0.00", "O -1.74 -2.94 2.78 0.81"]}, "spin_on_all_atoms_by_element": {"HSE06": {"Al": -0.01, "O": 1.03, "Y": -0.03, "Zr": 0.0}, "DD-PBE0": {"Al": -0.01, "O": 1.03, "Y": -0.03, "Zr": 0.0}, "r²SCAN": {"Al": -0.01, "O": 1.04, "Y": -0.03, "Zr": 0.0}, "PBEsol": {"Al": 0.0, "O": 1.03, "Y": -0.02, "Zr": 0.0}}, "isotopes": {"²⁷Al": {"I": "5/2", "γ/2π_MHz/T": 11.103, "Q_barn": 0.1466, "natural_abundance_percent": 100.0, "tests_on_radicals": {"with s-like spin": {"all_electron_a_in_HSE06_MHz": 640, "VASP's_error_percent": {"HSE06": -1, "r²SCAN": -5, "PBEsol": 0}}, "with pure p spin": {"all_electron_a_in_HSE06_MHz": -118, "VASP's_error_percent": {"HSE06": 4, "r²SCAN": 11, "PBEsol": -4}}, "VASP's_error_in_b_in_HSE06_percent": 0}}, "⁹¹Zr": {"I": "5/2", "γ/2π_MHz/T": -3.975, "Q_barn": -0.176, "natural_abundance_percent": 11.22, "tests_on_radicals": {"with pure d spin": {"all_electron_a_in_HSE06_MHz": 241, "VASP's_error_percent": {"HSE06": 16, "r²SCAN": 58}}, "with s-like spin": {"all_electron_a_in_HSE06_MHz": -255, "VASP's_error_percent": {"HSE06": -12, "r²SCAN": -9, "PBEsol": -10}}, "VASP's_error_in_b_in_HSE06_percent": 0}}, "¹⁷O": {"I": "5/2", "γ/2π_MHz/T": -5.774, "Q_barn": -0.0256, "natural_abundance_percent": 0.038, "tests_on_radicals": {"with s-like spin": {"all_electron_a_in_HSE06_MHz": -275, "VASP's_error_percent": {"HSE06": 3, "r²SCAN": 15, "PBEsol": 6}}, "with pure p spin": {"all_electron_a_in_HSE06_MHz": -58.8, "VASP's_error_percent": {"HSE06": 5, "r²SCAN": 69, "PBEsol": 19}}, "VASP's_error_in_b_in_HSE06_percent": 2}}, "⁸⁹Y": {"I": "1/2", "γ/2π_MHz/T": -2.095, "natural_abundance_percent": 100.0, "tests_on_radicals": {"with pure d spin": "none", "with s-like spin": {"all_electron_a_in_HSE06_MHz": -782, "VASP's_error_percent": {"HSE06": 3, "r²SCAN": 4, "PBEsol": 3}}, "VASP's_error_in_b_in_HSE06_percent": 8}}}, "about_the_shells": "No symmetry was imposed on the runs. The approximate point group has those of the crystal's operations that keep the nearby atoms within 0.07 Å (0.2 Å in a flexible network, if its bonds match), and the main spins and their couplings within 15%, in HSE06 or on a mesh if one was run. Spins and tensors are averaged over it, since the supercell and its k-point often have less symmetry than the defect. Where they split like nuclei by more than that, the group found is too low. A shell is the nuclei of one element that lie about as far from the defect's middle and whose principal values match within about 5% of the largest, by symmetry or by chance. Its values are their mean, and its place, neighbours and axis are those of one of them. Only the defect's own atoms, those with the most spin and the most strongly coupled are given, and none that lies nearly as close to the defect's image in the next cell. The values are for one frozen structure, whose spin can be gathered on fewer atoms than ESR finds. A real centre that hops or tunnels between like distortions shows their average, and one on another of the host's sites may differ.", "approximate_point_group": "C1", "shells": [{"nucleus": "²⁷Al", "count": 1, "role": "the defect's own", "place_Å": "-0.01 -1.14 1.33", "from_the_nearest_atom_with_the_most_spin_Å": 2.89, "neighbours": "4 O at 1.84 to 1.87 Å", "spin_on_each_atom": {"HSE06": -0.006, "DD-PBE0": -0.006, "r²SCAN": -0.006, "PBEsol": -0.004}, "spin_in_its_sphere_in_HSE06": {"s": -0.001, "p": -0.002, "d": -0.001}, "isotropic_a_MHz": {"HSE06": -4.98, "DD-PBE0": -4.9, "r²SCAN": -6.02, "PBEsol": -6.66}, "axial_b_MHz": {"HSE06": 0.4, "DD-PBE0": 0.41, "r²SCAN": 0.39, "PBEsol": 0.4}, "principal_values_in_HSE06_MHz": [-5.52, -5.23, -4.19], "axis_of_b_in_HSE06": "0.55 0.67 -0.50", "quadrupole_coupling_eQVzz/h_MHz": {"HSE06": -3.25, "DD-PBE0": -3.26, "r²SCAN": -3.1, "PBEsol": -3.15}, "η_in_HSE06": 0.58}, {"nucleus": "⁹¹Zr", "count": 1, "role": "the defect's own", "place_Å": "0.01 1.14 -1.33", "from_the_nearest_atom_with_the_most_spin_Å": 6.05, "neighbours": "6 O at 2.01 to 2.32 Å", "spin_on_each_atom": {"HSE06": 0.0, "DD-PBE0": 0.0, "r²SCAN": 0.0, "PBEsol": 0.0}, "isotropic_a_MHz": {"HSE06": 0.04, "DD-PBE0": 0.04, "r²SCAN": 0.06, "PBEsol": 0.14}, "axial_b_MHz": {"HSE06": -0.04, "DD-PBE0": -0.04, "r²SCAN": -0.04, "PBEsol": -0.04}, "principal_values_in_HSE06_MHz": [0.08, 0.07, -0.03], "quadrupole_coupling_eQVzz/h_MHz": {"HSE06": 31.4, "DD-PBE0": 31.5, "r²SCAN": 30.7, "PBEsol": 30.3}, "η_in_HSE06": 0.5}, {"nucleus": "¹⁷O", "count": 1, "role": "the one with the most spin in HSE06", "place_Å": "-1.74 -2.94 2.78", "neighbours": "3 Y at 2.24 to 2.34 Å", "spin_on_each_atom": {"HSE06": 0.814, "DD-PBE0": 0.828, "r²SCAN": 0.713, "PBEsol": 0.572}, "spin_in_its_sphere_in_HSE06": {"s": 0.011, "p": 0.652}, "isotropic_a_MHz": {"HSE06": -42.1, "DD-PBE0": -43.2, "r²SCAN": -82.7, "PBEsol": -21.0}, "core's_part_of_a_in_HSE06_MHz": 103, "axial_b_MHz": {"HSE06": -120, "DD-PBE0": -122, "r²SCAN": -107, "PBEsol": -83.9}, "principal_values_in_HSE06_MHz": [-283, 79.0, 77.6], "axis_of_b_in_HSE06": "0.54 0.61 -0.58", "quadrupole_coupling_eQVzz/h_MHz": {"HSE06": -14.5, "DD-PBE0": -14.8, "r²SCAN": -12.6, "PBEsol": -9.56}, "η_in_HSE06": 0.07}, {"nucleus": "¹⁷O", "count": 1, "place_Å": "-0.94 -2.30 0.21", "from_the_nearest_atom_with_the_most_spin_Å": 2.77, "neighbours": "1 Al at 1.86 Å and 3 Y at 2.40 to 2.61 Å", "spin_on_each_atom": {"HSE06": 0.082, "DD-PBE0": 0.076, "r²SCAN": 0.111, "PBEsol": 0.138}, "spin_in_its_sphere_in_HSE06": {"s": 0.002, "p": 0.073}, "isotropic_a_MHz": {"HSE06": -10.3, "DD-PBE0": -10.2, "r²SCAN": -15.6, "PBEsol": -7.2}, "core's_part_of_a_in_HSE06_MHz": 12.0, "axial_b_MHz": {"HSE06": -14.1, "DD-PBE0": -13.3, "r²SCAN": -18.0, "PBEsol": -20.7}, "principal_values_in_HSE06_MHz": [-38.4, 3.97, 3.66], "axis_of_b_in_HSE06": "-0.34 -0.27 0.90", "quadrupole_coupling_eQVzz/h_MHz": {"HSE06": -2.35, "DD-PBE0": -2.38, "r²SCAN": -2.11, "PBEsol": -1.79}, "η_in_HSE06": 0.51}, {"nucleus": "¹⁷O", "count": 1, "place_Å": "-3.62 -4.97 2.59", "from_the_nearest_atom_with_the_most_spin_Å": 2.77, "neighbours": "4 Y at 2.22 to 2.37 Å", "spin_on_each_atom": {"HSE06": 0.061, "DD-PBE0": 0.058, "r²SCAN": 0.085, "PBEsol": 0.103}, "spin_in_its_sphere_in_HSE06": {"s": 0.002, "p": 0.057}, "isotropic_a_MHz": {"HSE06": -12.7, "DD-PBE0": -12.6, "r²SCAN": -16.6, "PBEsol": -9.41}, "core's_part_of_a_in_HSE06_MHz": 9.16, "axial_b_MHz": {"HSE06": -10.9, "DD-PBE0": -10.3, "r²SCAN": -14.3, "PBEsol": -15.9}, "principal_values_in_HSE06_MHz": [-34.4, -1.9, -1.71], "axis_of_b_in_HSE06": "0.65 0.72 0.22", "quadrupole_coupling_eQVzz/h_MHz": {"HSE06": 1.01, "DD-PBE0": 0.99, "r²SCAN": 1.25, "PBEsol": 1.28}, "η_in_HSE06": 0.78}, {"nucleus": "¹⁷O", "count": 1, "place_Å": "-0.92 -0.10 2.58", "from_the_nearest_atom_with_the_most_spin_Å": 2.96, "neighbours": "1 Al at 1.87 Å and 3 Y at 2.43 to 2.55 Å", "spin_on_each_atom": {"HSE06": 0.03, "DD-PBE0": 0.028, "r²SCAN": 0.042, "PBEsol": 0.056}, "spin_in_its_sphere_in_HSE06": {"s": 0.001, "p": 0.027}, "isotropic_a_MHz": {"HSE06": -2.71, "DD-PBE0": -2.72, "r²SCAN": -4.75, "PBEsol": -1.94}, "core's_part_of_a_in_HSE06_MHz": 4.47, "axial_b_MHz": {"HSE06": -5.49, "DD-PBE0": -5.26, "r²SCAN": -7.14, "PBEsol": -8.66}, "principal_values_in_HSE06_MHz": [-13.7, 2.86, 2.7], "axis_of_b_in_HSE06": "0.27 0.95 -0.14", "quadrupole_coupling_eQVzz/h_MHz": {"HSE06": -2.51, "DD-PBE0": -2.53, "r²SCAN": -2.29, "PBEsol": -2.05}, "η_in_HSE06": 0.73}, {"nucleus": "⁸⁹Y", "count": 1, "place_Å": "-2.62 -3.85 0.94", "from_the_nearest_atom_with_the_most_spin_Å": 2.24, "neighbours": "6 O at 2.22 to 2.40 Å", "spin_on_each_atom": {"HSE06": -0.014, "DD-PBE0": -0.013, "r²SCAN": -0.014, "PBEsol": -0.011}, "spin_in_its_sphere_in_HSE06": {"s": -0.002, "p": -0.007, "d": -0.016}, "isotropic_a_MHz": {"HSE06": 8.99, "DD-PBE0": 9.03, "r²SCAN": 8.75, "PBEsol": 7.41}, "axial_b_MHz": {"HSE06": 0.21, "DD-PBE0": 0.21, "r²SCAN": 0.22, "PBEsol": 0.18}, "principal_values_in_HSE06_MHz": [9.42, 8.91, 8.66], "axis_of_b_in_HSE06": "0.68 0.69 0.25"}, {"nucleus": "⁸⁹Y", "count": 1, "place_Å": "0.12 -3.50 4.05", "from_the_nearest_atom_with_the_most_spin_Å": 2.31, "neighbours": "6 O at 2.21 to 2.39 Å", "spin_on_each_atom": {"HSE06": -0.007, "DD-PBE0": -0.007, "r²SCAN": -0.007, "PBEsol": -0.006}, "spin_in_its_sphere_in_HSE06": {"s": -0.001, "p": -0.005, "d": -0.008, "f": 0.001}, "isotropic_a_MHz": {"HSE06": 5.95, "DD-PBE0": 6.03, "r²SCAN": 5.88, "PBEsol": 4.59}, "axial_b_MHz": {"HSE06": -0.12, "DD-PBE0": -0.12, "r²SCAN": -0.16, "PBEsol": -0.12}, "principal_values_in_HSE06_MHz": [6.17, 5.96, 5.7]}], "agreement_between_methods": {"about": "Each is against HSE06. The overlap is 1 − Σ|s − s′|/Σ(|s| + |s′|) over all atoms, and is 1 where their spins are the same. The counts and the mean are over the shells above that have a principal value of 5 MHz or more in HSE06, and the mean is of the changes' sizes, in the principal value whose axis lies nearest to that of HSE06's largest. DD-PBE0 has nearly HSE06's share of exact exchange in this host, so their agreement is little test.", "DD-PBE0": {"overlap_of_the_atoms'_spins": 0.99, "shells_with_the_same_sign_of_a": "7 of 7", "same_strongest_shell": true, "mean_change_in_the_largest_principal_value_percent": 2}, "r²SCAN": {"overlap_of_the_atoms'_spins": 0.9, "shells_with_the_same_sign_of_a": "7 of 7", "same_strongest_shell": true, "mean_change_in_the_largest_principal_value_percent": 19}, "PBEsol": {"overlap_of_the_atoms'_spins": 0.77, "shells_with_the_same_sign_of_a": "7 of 7", "same_strongest_shell": true, "mean_change_in_the_largest_principal_value_percent": 28}}, "host_crystal": {"space_group": "Ia-3", "primitive_cell_Å": ["5.3045 5.3045 5.3045", "5.3045 -5.3045 -5.3045", "-5.3045 5.3045 -5.3045"], "supercell_matrix": [[-1, 1, 0], [0, -1, 1], [1, 2, 1]], "nearest_image_Å": 15}, "run_times": ["a rough start in PBEsol or PBEsol+U, an HSE06 relaxation, and the couplings in HSE06 and then in the three other methods, in VASP (160 atoms): 6,632 s on 32 vCPUs (Intel Xeon)."]}